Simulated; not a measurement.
{"formula": "Cs3OsH7", "space_group": "Fmm2", "property": "refractive index and optical absorption", "method": {"name": "r²SCAN by independent particles, moved to HSE06's gap, without excitons, local fields, phonons or spin–orbit coupling", "program": "dft", "known_error": "In our tests on 54 crystals with direct gaps over 1.2 eV, it missed the refractive index measured below the gap by 3% on average, while Abbe numbers were about a quarter too high, and absorption near the edge was often only half the measured."}, "notes": ["If p, d or f levels of Os form a band edge, spin–orbit coupling mixes them, which can brighten a weak or forbidden transition, though not one that parity forbids, and can shrink the spread between polarisations.", "If this gap lies between the filled and the empty d levels of Os, excitations within that shell can absorb light far below it.", "The onsets share the error of HSE06's gap. In our tests on 13 compounds of Ru, Rh or Os without moments, to which it gave under 2.3 eV, HSE06's gap was always wider than the measured one, by 0.35 eV on average.", "The remaining notes are on the crystal's structure and ground state.", "The gap in r²SCAN is typically 20 to 30% too narrow, by our tests.", "With spin–orbit coupling a gap in r²SCAN is usually too narrow, so it needn't be nearer the real one than the gap without."], "caution": "Some of these results are doubtful; see the notes after them.", "values": {"refractive_index_at_long_wavelengths": 1.87, "electronic_permittivity": 3.51, "refractive_index_at_589_nm": 1.93, "refractive_index_at_589_nm_by_polarisation": {"along a": 1.91, "along b": 1.95, "along c": 1.91}, "birefringence_at_long_wavelengths": 0.03, "birefringence_at_589_nm": 0.042, "abbe_number": 22, "onset_of_direct_absorption_at_1_per_μm_eV": 3.75, "onset_above_band_gap_eV": 0.37, "onset_of_direct_absorption_at_10_per_μm_eV": 3.99, "direct_absorption_at_589_nm_per_μm": 0, "efficiency_of_an_ideal_solar_cell_0.5_μm_thick_by_direct_absorption_percent": 0.5}, "structure": {"cell": {"a": 9.026, "b": 9.778, "c": 8.857}, "sites": [["Cs", "4a", 0, 0, 0], ["Cs", "8b", 0.25, 0.25, 0.2393], ["Os", "4a", 0, 0, 0.4844], ["H", "4a", 0, 0, 0.675], ["H", "8c", 0, 0.1774, 0.485], ["H", "8d", 0.106, 0, 0.3307], ["H", "8d", 0.1783, 0, 0.539]], "relaxed_in": "r²SCAN", "starting_structure": "a calculated one from the Alexandria database"}, "ground_state": {"method": "r²SCAN", "program": "dft", "energy_above_hull_meV_per_atom": 0, "magnetic_order": "none"}, "notes_on_the_results": {"notes": ["Every transition is moved up by 0.85 eV, which makes the least direct gap 3.38 eV, as in HSE06. That is also its band gap.", "The transition across r²SCAN's least direct gap, at Γ, is forbidden or nearly so: its Kane energy 2|p|²/m is under 0.01 eV. The first transition at that point whose mean Kane energy is 1 eV or more lies 1.96 eV higher.", "Direct absorption that is under 1 per μm, but can still matter in a thick piece, begins at the least direct gap of 3.38 eV.", "Some polarisation reaches 1 per μm at 3.66 eV, and at 3.84 eV all of them do, a spread of 0.17 eV. By axis, it is first reached at 3.84 eV along a, 3.66 eV along b and 3.84 eV along c.", "Up to 10 eV, the mean ε₂, smoothed by 0.1 eV, has peaks of 1.2 at 4.3 eV, 2.2 at 5.5 eV, 4.1 at 6.5 eV and 4.6 at 7.4 eV.", "Spin–orbit coupling, which is left out, narrows the least direct gap by 0.15 eV, and may move the onsets by as much."]}, "run_times": {"this_property": ["HSE06 single point with band energies (11 atoms, 4×4×4 k-mesh, bands at 1 k-point): 13 s on 16 vCPUs (AMD EPYC).", "r²SCAN single point with independent-particle optics (11 atoms, 105 k-points, 70 bands, k·p interpolation between the k-points): 36 s on 4 vCPUs (Intel Xeon).", "r²SCAN single point with independent-particle optics (11 atoms, 105 k-points, 1 k-point for the optics, 25 empty bands): 15 s on 4 vCPUs (Intel Xeon).", "Together these used 6.9 vCPU-minutes."]}}